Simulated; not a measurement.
{"formula": "Nb2NiSe2S4", "space_group": "C2/m", "property": "relaxed structure and formation energy", "method": {"name": "r²SCAN+rVV10", "program": "dft", "known_error": "On layered crystals in our tests, it missed measured formation enthalpies by 0.08 eV per atom and volumes by 1.9% on average. Its competing phases and elements may have used one too. Put on one zero, their energies agreed within 0.13 meV per atom in nine of ten, but about one magnetic run in fifty ended in another state."}, "notes": ["The hull is built from a list of measured and predicted phases of these elements, in the same method. Most of those were relaxed by a learned potential and then loosely by DFT, which in a few left the potential's cell as it was.", "In our tests the cohesive energies of 22 transition metals missed by 0.4 eV per atom on average, and a compound carries its elements' errors in proportion.", "The states at the Fermi level are averaged over about 0.1 eV.", "A label such as S1 counts that element's sites, in the structure's order.", "The formation energy is relative to ferromagnetic fcc Ni, bcc Nb, trigonal Se and orthorhombic S₈.", "Our list of phases has no other structure of this formula, so none was compared."], "structure": {"cell": {"a": 12.18, "b": 3.317, "c": 9.865, "beta": 116.62}, "sites": [["Ni", "2a", 0, 0, 0], ["Nb", "4i", 0.3204, 0, 0.7107], ["Se", "4i", 0.0024, 0, 0.7663], ["S", "4i", 0.1997, 0, 0.116], ["S", "4i", 0.335, 0, 0.4555]], "relaxed_in": "r²SCAN+rVV10", "before_relaxation": {"source": "a calculated one from the Open Quantum Materials Database", "space_group": "C2/m", "cell": {"a": 12.997, "b": 3.316, "c": 10.42, "beta": 121.17}, "sites": [["Ni", "2a", 0, 0, 0], ["Nb", "4i", 0.3219, 0, 0.7091], ["Se", "4i", 0.0012, 0, 0.7768], ["S", "4i", 0.1978, 0, 0.1271], ["S", "4i", 0.3322, 0, 0.4652]]}}, "values": {"formation_energy_eV_per_atom": -0.914, "energy_above_hull_meV_per_atom": 30, "cohesive_energy_eV_per_atom": 4.93, "band_gap_eV": 0.0, "states_at_fermi_level_per_eV_per_atom": 0.17, "unenhanced_sommerfeld_coefficient_mJ_per_K2_per_mol_of_atoms": 0.41, "density_g_per_cm3": 4.95, "volume_Å3_per_atom": 19.79, "magnetic_order": "none", "dimensions_of_bonding": 2, "is_polar": false, "nearest_neighbours_Å": {"Ni–S": 2.18, "Ni–Se": 2.32, "Nb–S": 2.47}, "neighbours": {"Ni": "2 S at 2.18 Å, 2 Se at 2.32 Å and 4 Nb at 3.18 Å [NiS₂Se₂ square]", "Nb": "5 S (2 at 2.47, 2 at 2.50 and 1 at 2.60 Å), 2 Se at 2.62 Å and 2 Ni at 3.18 Å", "Se": "1 Ni at 2.32 Å and 2 Nb at 2.62 Å", "S1": "1 Ni at 2.18 Å and 2 Nb at 2.47 Å", "S2": "3 Nb (2 at 2.50 and 1 at 2.60 Å)"}, "shortest_distances_of_other_pairs_Å": {"Ni–Ni": 3.32, "Nb–Nb": 3.32}, "lowest_mixture_of_other_formulas": [{"formula": "NiNb4S8", "space_group": "P6_3/mmc", "share_of_atoms": 0.722, "formation_energy_eV_per_atom": -1.228, "structure_is_from": "the Materials Project"}, {"formula": "NiSe2", "space_group": "Pa-3", "share_of_atoms": 0.167, "formation_energy_eV_per_atom": -0.346, "structure_is_from": "the Materials Project"}, {"formula": "Se", "share_of_atoms": 0.111}], "energy_above_that_mixture_meV_per_atom": 30}, "notes_on_the_results": {"notes": ["DFT reaches this structure both by itself and after a learned potential has taken the relaxation's first steps. No distortion of lower symmetry was looked for, except any that an order of spins or orbitals brings, so the crystal may be unstable against one.", "Through its 2 Se and 2 S, Ni shares edges with 4 Nb. Through its 2 Se and 5 S, Nb shares faces with 2 Nb, and edges with 2 Ni and 2 Nb.", "The strongest bonds, judged by their lengths, form layers, and the shortest contact between those is S–S at 3.46 Å.", "No lower state came from starting with parallel or opposed spins.", "Its electrons could fill whole bands, but these overlap the next by at least 0.71 eV."]}, "run_times": {"relaxation_and_ground_state": ["The learned potential PET-OMat, first guess at the structure, which DFT may not use (9 atoms): 12 s on 4 vCPUs (AMD EPYC).", "r²SCAN+rVV10 single point, 5 runs (9 atoms): from 11 s (216 k-points, light settings) to 13 s (54 k-points, spin-polarised) on 4 vCPUs (AMD EPYC), summing to 60 s.", "r²SCAN+rVV10 single point, 7 runs (light settings): from 7 s (9 atoms, 270 k-points) to 18 s (18 atoms, 120 k-points, spin-polarised) on 16 vCPUs (AMD EPYC), summing to 86 s.", "r²SCAN+rVV10 relaxation, 5 runs (9 atoms): from 7 s (225 k-points, 2 steps) to 20 s (480 k-points, 5 steps) on 16 vCPUs (AMD EPYC), summing to 67 s.", "r²SCAN+rVV10 single point with band energies, 4 runs (9 atoms, 288 k-points): from 9 s (bands at 40 k-points) to 23 s (bands at 1,216 k-points) on 16 vCPUs (AMD EPYC), summing to 60 s.", "Together these used 62 vCPU-minutes."]}}